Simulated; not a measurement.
{"material": "monolayer TiS₃ on ZrSiTe", "family": "contacts to monolayer semiconductors", "design": {"channel": "TiS3", "contact": "ZrSiTe", "face": null}, "system": "monolayer TiS₃ on ZrSiTe", "channel": "TiS₃", "contact": "ZrSiTe", "contact_structure": "ZrSiS type", "contact_face": "(001)", "method": "One unstrained sheet on a slab of the contact, relaxed in r²SCAN+rVV10 by our DFT code, with 0.1 eV of Gaussian smearing, from a structure that the learned potential PET-MAD had chosen and relaxed. The free sheet's HSE06 band edges, with spin–orbit shifts from r²SCAN in VASP, are placed by the electrostatic potential at the sheet's innermost atoms. The values are the cells' weighted mean.", "check_against_measurements": {"summary": "Against published spectra of 18 monolayers on clean conductors (such as those of Bruix et al.), hole barriers were 0.20 eV off (root mean square, and 0.64 at worst), and the change from one channel to another 0.13 eV off, while three monolayer transistors' electron barriers (Xing et al. and Liu et al.) were 0.16 to 0.63 eV under the calculated ones. The change from one contact to another is much less sure: in those spectra it was 0.23 eV off, no better than predicting no change (0.20), and in devices, mostly of thicker flakes that were calculated as one sheet, it was 0.34 eV off against 0.42, a gain that rests on one laboratory's series, with only 5 of 14 large calculated changes measured at half their size or more. One more measured contact gave no result, as its relaxation didn't settle. A later comparison, with one spectrum each of MoSSe, WSSe, PtTe₂, phosphorene, arsenene and PbI₂ (such as that of Sakano et al.), was worse: their hole barriers were 0.38 eV off (0.73 for phosphorene), and a change of channel 0.41 eV, against 0.73 for predicting none. Beyond those, only the dichalcogenides of Mo and W, PtSe₂, InSe and GaSe were compared. The other properties, the metallic compounds and most of the other contacts weren't.", "properties": {"electron barrier": {"bar": "missed, with an error of 0.23 eV in a change of contact in spectra, against 0.20 for predicting no change, though it met the bar in devices and, over all the spectra, for a change of channel", "least_change_taken_as_resolved": "0.45 eV"}, "hole barrier": {"bar": "missed, with an error of 0.23 eV in a change of contact in spectra, against 0.20 for predicting no change, though it met the bar in devices and, over all the spectra, for a change of channel", "least_change_taken_as_resolved": "0.45 eV"}}, "failed": {"a barrier's change between two contacts, against spectra": "an error in a change of 0.23 eV, against a bar of 0.40 and 0.20 for predicting no change, though it beat that against devices"}}, "limits": "This is an ideal, clean and static contact to an undoped sheet, unlike a metal that is evaporated straight onto one. The free sheet's edges are moved rigidly, which leaves out the contact's screening of the gap and the mixing of their states. Barriers read from transistors can be far lower. Only pure Fe, Co and Ni have spin, and no charge density wave is looked for, though a contact's free top layer can relax into one. The sheet can shift one thin slab's work function by up to about 0.3 eV.", "definitions": "The electron barrier is the sheet's conduction edge less the Fermi level, and the hole barrier the Fermi level less its valence edge. The spacing is between the two facing planes of atoms. The work of separation parts the two without letting either relax.", "free_sheet": {"structure": "ZrSe₃ type", "lattice_A": [3.401, 5.006], "ionisation_energy_eV": 5.817, "electron_affinity_eV": 4.702}, "values": {"electron_barrier_eV": 0.38, "hole_barrier_eV": 0.736, "work_function_of_slab_underside_eV": 4.895, "vacuum_level_change_on_adding_sheet_eV": 0.192, "rigid_work_of_separation_J_per_m2": 0.293, "spacing_between_outer_planes_A": 3.49}, "cells": [{"contact_thickness": "1 layer", "contact_strains": [0.0319, 0.0126], "area_A2": 85.13, "weight": 0.576, "values": {"electron_barrier_eV": 0.392, "hole_barrier_eV": 0.723, "work_function_of_slab_underside_eV": 4.952, "vacuum_level_change_on_adding_sheet_eV": 0.145, "rigid_work_of_separation_J_per_m2": 0.285, "spacing_between_outer_planes_A": 3.497}, "largest_force_eV_per_A": 0.004, "structure_from_learned_potential": {"cell_A": [[-6.802, 5.006, 0.0], [-3.401, -10.012, 0.0], [0.0, 0.0, 30.176]], "symbols": ["Ti", "Ti", "S", "S", "S", "S", "S", "S", "Ti", "Ti", "S", "S", "S", "S", "S", "S", "Ti", "Ti", "S", "S", "S", "S", "S", "S", "Ti", "Ti", "S", "S", "S", "S", "S", "S", "Ti", "Ti", "S", "S", "S", "S", "S", "S", "Te", "Te", "Te", "Te", "Te", "Te", "Zr", "Zr", "Zr", "Zr", "Zr", "Zr", "Si", "Si", "Si", "Si", "Si", "Si", "Si", "Si", "Si", "Si", "Si", "Si", "Zr", "Zr", "Zr", "Zr", "Zr", "Zr", "Te", "Te", "Te", "Te", "Te", "Te"], "positions_A": [[-12.748, -1.058, 21.673], [-11.048, 1.451, 19.01], [-12.742, 0.434, 17.502], [-11.051, -0.045, 23.176], [-12.74, 2.472, 17.505], [-11.047, 2.931, 23.175], [-12.749, 1.445, 20.766], [-11.047, -1.057, 19.905], [-12.748, 3.949, 21.674], [-11.051, 6.445, 18.996], [-12.754, 5.429, 17.489], [-11.05, 4.964, 23.176], [-12.765, 7.466, 17.507], [-11.046, 7.936, 23.173], [-12.745, 6.452, 20.764], [-11.045, 3.951, 19.906], [-9.347, -1.058, 21.675], [-7.649, 1.441, 19.007], [-9.359, 0.423, 17.515], [-7.649, -0.044, 23.176], [-9.342, 2.461, 17.51], [-7.645, 2.932, 23.174], [-9.346, 1.446, 20.77], [-7.647, -1.056, 19.907], [-9.346, 3.95, 21.675], [-7.647, 6.457, 18.991], [-9.332, 5.441, 17.465], [-7.649, 4.964, 23.175], [-9.373, 7.477, 17.51], [-7.646, 7.935, 23.174], [-9.345, 6.45, 20.757], [-7.646, 3.952, 19.905], [-5.946, 3.949, 21.673], [-4.244, 6.464, 18.999], [-5.923, 5.426, 17.519], [-4.249, 4.963, 23.174], [-5.958, 7.462, 17.456], [-4.245, 7.936, 23.175], [-5.946, 6.455, 20.758], [-4.245, 3.95, 19.904], [-0.003, -0.009, 13.88], [-5.09, 1.668, 13.864], [-3.409, -1.67, 13.882], [-1.689, -5.01, 13.878], [-6.809, -3.341, 13.866], [-5.094, -6.672, 13.882], [-7.651, 2.498, 12.55], [-5.949, -0.838, 12.547], [-4.247, -4.174, 12.55], [-2.551, -7.513, 12.552], [-7.649, -5.844, 12.547], [-2.545, 0.831, 12.55], [-5.95, 3.337, 10.444], [-4.248, 0.001, 10.444], [-2.549, -3.337, 10.445], [-7.651, -1.669, 10.444], [-5.948, -5.005, 10.444], [-4.249, -8.343, 10.444], [-1.702, -0.837, 10.441], [-6.803, 0.833, 10.44], [-5.102, -2.505, 10.441], [-3.402, -5.842, 10.441], [-8.505, -4.174, 10.44], [-6.801, -7.511, 10.44], [0.0, 0.0, 8.337], [-5.102, 1.669, 8.337], [-3.401, -1.669, 8.337], [-1.7, -5.006, 8.337], [-6.802, -3.337, 8.337], [-5.102, -6.675, 8.337], [-7.652, 2.503, 7.0], [-5.952, -0.834, 7.0], [-4.251, -4.172, 7.0], [-2.551, -7.509, 7.0], [-7.652, -5.84, 7.0], [-2.551, 0.834, 7.0]]}, "structure_after_dft": {"cell_A": [[-6.802, 5.006, 0.0], [-3.401, -10.012, 0.0], [0.0, 0.0, 30.176]], "symbols": ["Ti", "Ti", "S", "S", "S", "S", "S", "S", "Ti", "Ti", "S", "S", "S", "S", "S", "S", "Ti", "Ti", "S", "S", "S", "S", "S", "S", "Ti", "Ti", "S", "S", "S", "S", "S", "S", "Ti", "Ti", "S", "S", "S", "S", "S", "S", "Te", "Te", "Te", "Te", "Te", "Te", "Zr", "Zr", "Zr", "Zr", "Zr", "Zr", "Si", "Si", "Si", "Si", "Si", "Si", "Si", "Si", "Si", "Si", "Si", "Si", "Zr", "Zr", "Zr", "Zr", "Zr", "Zr", "Te", "Te", "Te", "Te", "Te", "Te"], "positions_A": [[-12.747, -1.06, 21.6], [-11.045, 1.451, 18.955], [-12.745, 0.444, 17.429], [-11.048, -0.042, 23.104], [-12.729, 2.48, 17.456], [-11.046, 2.933, 23.104], [-12.75, 1.442, 20.714], [-11.044, -1.059, 19.83], [-12.746, 3.949, 21.604], [-11.051, 6.439, 18.935], [-12.759, 5.429, 17.426], [-11.045, 4.968, 23.105], [-12.756, 7.465, 17.448], [-11.047, 7.937, 23.098], [-12.743, 6.451, 20.711], [-11.043, 3.95, 19.832], [-9.347, -1.058, 21.606], [-7.647, 1.434, 18.952], [-9.368, 0.416, 17.476], [-7.644, -0.04, 23.104], [-9.324, 2.453, 17.45], [-7.642, 2.935, 23.104], [-9.345, 1.447, 20.721], [-7.646, -1.058, 19.834], [-9.344, 3.952, 21.605], [-7.644, 6.454, 18.927], [-9.336, 5.45, 17.383], [-7.641, 4.971, 23.1], [-9.369, 7.485, 17.467], [-7.648, 7.934, 23.103], [-9.344, 6.446, 20.699], [-7.649, 3.95, 19.83], [-5.944, 3.951, 21.597], [-4.238, 6.465, 18.938], [-5.92, 5.415, 17.48], [-4.245, 4.966, 23.099], [-5.948, 7.449, 17.37], [-4.244, 7.936, 23.105], [-5.947, 6.46, 20.701], [-4.242, 3.949, 19.83], [-0.007, -0.005, 13.945], [-5.089, 1.671, 13.933], [-3.414, -1.669, 13.944], [-1.689, -5.003, 13.943], [-6.813, -3.34, 13.935], [-5.095, -6.669, 13.947], [-7.653, 2.503, 12.63], [-5.951, -0.834, 12.626], [-4.251, -4.171, 12.63], [-2.553, -7.508, 12.631], [-7.652, -5.84, 12.627], [-2.549, 0.835, 12.63], [-5.953, 3.337, 10.519], [-4.25, 0.0, 10.518], [-2.551, -3.337, 10.52], [-7.654, -1.669, 10.519], [-5.951, -5.006, 10.519], [-4.251, -8.343, 10.52], [-1.701, -0.835, 10.516], [-6.802, 0.835, 10.515], [-5.102, -2.504, 10.515], [-3.4, -5.84, 10.516], [-8.504, -4.171, 10.516], [-6.8, -7.509, 10.515], [0.0, 0.0, 8.406], [-5.102, 1.669, 8.406], [-3.401, -1.669, 8.406], [-1.7, -5.006, 8.406], [-6.802, -3.337, 8.406], [-5.102, -6.675, 8.406], [-7.652, 2.503, 7.085], [-5.952, -0.834, 7.085], [-4.251, -4.172, 7.085], [-2.551, -7.509, 7.085], [-7.652, -5.84, 7.085], [-2.551, 0.834, 7.085]]}}, {"contact_thickness": "1 layer", "contact_strains": [-0.021, -0.0394], "area_A2": 51.08, "weight": 0.424, "values": {"electron_barrier_eV": 0.362, "hole_barrier_eV": 0.753, "work_function_of_slab_underside_eV": 4.818, "vacuum_level_change_on_adding_sheet_eV": 0.255, "rigid_work_of_separation_J_per_m2": 0.304, "spacing_between_outer_planes_A": 3.481}, "largest_force_eV_per_A": 0.009, "structure_from_learned_potential": {"cell_A": [[0.0, 5.006, 0.0], [-10.203, 0.0, 0.0], [0.0, 0.0, 30.498]], "symbols": ["Ti", "Ti", "S", "S", "S", "S", "S", "S", "Ti", "Ti", "S", "S", "S", "S", "S", "S", "Ti", "Ti", "S", "S", "S", "S", "S", "S", "Te", "Te", "Te", "Te", "Zr", "Zr", "Zr", "Zr", "Si", "Si", "Si", "Si", "Si", "Si", "Si", "Si", "Zr", "Zr", "Zr", "Zr", "Te", "Te", "Te", "Te"], "positions_A": [[-6.824, 4.088, 21.995], [-5.126, 6.585, 19.324], [-6.836, 5.593, 17.785], [-5.127, 5.101, 23.498], [-6.814, 7.63, 17.854], [-5.123, 8.075, 23.494], [-6.824, 6.588, 21.085], [-5.123, 4.09, 20.227], [-3.423, 4.088, 21.995], [-1.724, 6.6, 19.321], [-3.396, 5.59, 17.787], [-1.726, 5.102, 23.497], [-3.456, 7.626, 17.847], [-1.722, 8.076, 23.496], [-3.422, 6.589, 21.084], [-1.722, 4.092, 20.226], [-0.022, 4.09, 21.995], [1.677, 6.6, 19.322], [-0.016, 5.545, 17.873], [1.674, 5.102, 23.497], [-0.033, 7.581, 17.761], [1.679, 8.076, 23.495], [-0.022, 6.598, 21.084], [1.678, 4.091, 20.226], [-2.544, 2.506, 14.216], [-0.0, -0.002, 14.205], [-7.66, 2.506, 14.215], [-5.102, -0.003, 14.238], [-2.553, -0.001, 12.762], [0.001, 2.5, 12.755], [-7.648, -0.001, 12.762], [-5.1, 2.5, 12.768], [-1.274, 1.251, 10.614], [-8.925, 3.755, 10.614], [-6.374, 1.251, 10.616], [-3.825, 3.754, 10.617], [-3.825, 1.251, 10.615], [-1.275, 3.754, 10.613], [-8.925, 1.25, 10.613], [-6.374, 3.753, 10.615], [-2.551, 2.503, 8.474], [0.0, 0.0, 8.474], [-7.652, 2.503, 8.474], [-5.102, 0.0, 8.474], [-2.551, 0.0, 7.0], [0.0, 2.503, 7.0], [-7.652, 0.0, 7.0], [-5.102, 2.503, 7.0]]}, "structure_after_dft": {"cell_A": [[0.0, 5.006, 0.0], [-10.203, 0.0, 0.0], [0.0, 0.0, 30.498]], "symbols": ["Ti", "Ti", "S", "S", "S", "S", "S", "S", "Ti", "Ti", "S", "S", "S", "S", "S", "S", "Ti", "Ti", "S", "S", "S", "S", "S", "S", "Te", "Te", "Te", "Te", "Zr", "Zr", "Zr", "Zr", "Si", "Si", "Si", "Si", "Si", "Si", "Si", "Si", "Zr", "Zr", "Zr", "Zr", "Te", "Te", "Te", "Te"], "positions_A": [[-6.823, 4.103, 21.928], [-5.122, 6.59, 19.269], [-6.847, 5.621, 17.713], [-5.122, 5.116, 23.434], [-6.8, 7.655, 17.815], [-5.122, 8.087, 23.422], [-6.823, 6.599, 21.034], [-5.122, 4.104, 20.158], [-3.421, 4.103, 21.928], [-1.721, 6.616, 19.265], [-3.397, 5.619, 17.716], [-1.72, 5.124, 23.425], [-3.444, 7.654, 17.811], [-1.722, 8.094, 23.431], [-3.421, 6.6, 21.034], [-1.721, 4.104, 20.157], [-0.02, 4.106, 21.928], [1.68, 6.615, 19.265], [-0.022, 5.536, 17.854], [1.679, 5.124, 23.426], [-0.019, 7.567, 17.663], [1.68, 8.094, 23.431], [-0.02, 6.621, 21.033], [1.68, 4.104, 20.157], [-2.543, 2.5, 14.28], [0.0, -0.004, 14.267], [-7.66, 2.501, 14.278], [-5.102, -0.004, 14.301], [-2.553, -0.002, 12.841], [-0.0, 2.5, 12.835], [-7.65, -0.002, 12.84], [-5.102, 2.5, 12.847], [-1.277, 1.25, 10.682], [-8.927, 3.754, 10.682], [-6.376, 1.251, 10.685], [-3.828, 3.752, 10.685], [-3.827, 1.25, 10.685], [-1.277, 3.754, 10.682], [-8.926, 1.25, 10.682], [-6.376, 3.752, 10.685], [-2.551, 2.503, 8.528], [0.0, 0.0, 8.528], [-7.652, 2.503, 8.528], [-5.102, 0.0, 8.528], [-2.551, 0.0, 7.08], [0.0, 2.503, 7.08], [-7.652, 0.0, 7.08], [-5.102, 2.503, 7.08]]}}], "notes_on_the_results": {"notes": ["in the slab's own method the sheet's conduction edge lies at +0.01 eV from the Fermi level, so with 0.1 eV of smearing electrons enter that band and hold the Fermi level there; the electron barrier uses HSE06's edge with its spin–orbit shift, which lies at +0.37 eV from that one"]}, "run_times": ["starting structure from the learned potential PET-MAD, 2 runs (48 to 76 atoms): 29 to 32 s each on 16 vCPUs (AMD EPYC).", "r²SCAN+rVV10 relaxation in our DFT code, 2 runs (48 to 76 atoms): 247 to 457 s each on 16 vCPUs (Intel Xeon).", "r²SCAN+rVV10 single point in our DFT code (76 atoms): 110 s on 60 vCPUs (AMD EPYC).", "r²SCAN+rVV10 single points on the whole and its two parts in our DFT code (76 atoms): 112 s on 16 vCPUs (Intel Xeon).", "r²SCAN+rVV10 single point in our DFT code (48 atoms): 379 s on 16 vCPUs (Intel Xeon).", "r²SCAN+rVV10 single points on the whole and its two parts in our DFT code (48 atoms): 157 s on 16 vCPUs (Intel Xeon)."]}